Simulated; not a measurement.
{"material": "amorphous Ti₀.₇Zr₀.₃O₂ on InSb", "family": "amorphous insulators on silicon, germanium and other cubic channels", "design": {"channel": "InSb", "host": "Ti", "guest": "Zr", "share": 0.3, "nitrogen": 0}, "what": "one periodic stack of amorphous Ti₀.₇Zr₀.₃O₂ and InSb(001), with two interfaces", "formula": "In48Ti42Zr18O132Sb40", "method": "A stack is periodic, with two abrupt interfaces on InSb(001), and has no native oxide, interlayer, hydrogen or fixed charge. Both of the channel's faces end in In. The insulator has just enough extra anions to take the electrons of the faces' cut bonds. The insulator was melted and quenched between the faces by the learned potential PET-MAD, with every mass set to 25 u, under restraints that keep the channel whole, its back bonds free of anions, the anions apart and the film unpolarised. Then r²SCAN relaxed it for up to about eight steps at one k-point, with the channel's inner planes held, and lined up the two sides by the potentials at their atoms. The insulator's edges are medians over 6 cells of the glass alone, which PET-MAD quenched and r²SCAN relaxed. They are from PBE0 with 1/ε∞ of exact exchange, in one snapshot of PET-MAD's zero-point and 300 K vibrations. The channel's edges are HSE06's at r²SCAN's lattice, with the valence edge raised as spin–orbit coupling raises r²SCAN's. The code is our DFT code, but for the channel's lattice and spin–orbit shift and the glass's ε∞, which are VASP's.", "check_against_measurements": {"summary": "This method failed its check, against internal photoemission from one group on 12 channels and photoemission from seven groups on silicon. Between channels, a change in the insulator's conduction edge over the channel's valence edge was 0.68 eV off (root mean square), where 0.5 was allowed and predicting no change gives 0.70. A change of insulator was 0.69 eV off for electrons, against 0.64, and 0.87 for holes, against 0.92. Without silica, both were about twice as far off as predicting no change. Against internal photoemission, the conduction edges of insulators other than silica lay 0.5 eV too low on silicon, on average, and 0.5 eV too high on germanium. Barriers for holes were 0.7 eV too high on average, and Al₂O₃'s and HfO₂'s on silicon 0.9 to 2.3 eV too high. Nine of the alloy channels weren't compared, SiGe among them. The channel's gap, which the barrier for electrons subtracts, is unchecked, as are the density, the permittivity and the bonds.", "properties": {}}, "caveats": ["The potential feels no long-range field, and it sets where the ions near the interface end up, and so the interface's dipole. Melting eight pairs again in r²SCAN moved their mean barriers by up to 0.7 eV, and the standard errors leave that out.", "A stack has a gap if r²SCAN gives it over 0.3 eV at its one k-point. The others are averaged in, and the mean is unsound if they are the majority.", "By our own rule, a cell is partly crystallised if its cations' strongest Bragg peak is over half a perfect crystal's. Glassy ones have 0.15 to 0.4 of it, and some lie between.", "The hybrid's gaps of these glasses can miss those of real films by about 2 eV either way. Silica's is 9.9 eV against a measured 8.9 (Afanas'ev and Stesmans, 2000)."], "caution": "Some of these results are doubtful; see the notes after them.", "this_stack": {"electron_barrier_ev": 2.044, "hole_barrier_ev": 2.55, "r2scan_gap_at_one_k_point_ev": 1.151}, "mean_of_all_stacks": {"electron_barrier_ev": 1.8, "hole_barrier_ev": 2.793, "percent_with_a_gap": 100.0}, "partly_crystallised": false, "strongest_bragg_peak_of_the_cations": 0.132, "mean_atom_of_the_channel_faces": {"bonds_to_insulator_anions": 2.375, "bonds_to_insulator_cations": 0.438, "bonds_along_the_face": 0.0, "share_with_under_four_bonds": 0.0}, "largest_force_left_ev_angstrom": 0.212, "quench_ps": 13.8, "structure_from_learned_potential": {"lattice_angstrom": [[13.113, 0.0, 0.0], [0.0, 13.113, 0.0], [0.0, 0.0, 33.338]], "sites_fractional": [["In", 0.004, 0.9925, 0.4924], ["In", 0.2675, 0.2742, 0.4873], ["In", 0.0041, 0.4665, 0.5], ["In", 0.2623, 0.7759, 0.4973], ["In", 0.5357, 0.0332, 0.4863], ["In", 0.7871, 0.2708, 0.4972], ["In", 0.4658, 0.4727, 0.4885], ["In", 0.7701, 0.7511, 0.4879], ["Sb", 0.1258, 0.3783, 0.4386], ["Sb", 0.3883, 0.1384, 0.4397], ["Sb", 0.1367, 0.883, 0.4423], ["Sb", 0.3758, 0.6365, 0.4463], ["Sb", 0.6337, 0.3765, 0.4464], ["Sb", 0.8764, 0.1239, 0.4447], ["Sb", 0.6287, 0.8729, 0.443], ["Sb", 0.8919, 0.6138, 0.4456], ["In", 0.9968, 0.2469, 0.3937], ["In", 0.2584, 0.009, 0.3933], ["In", 0.0033, 0.751, 0.3956], ["In", 0.2546, 0.5092, 0.3937], ["In", 0.5127, 0.2605, 0.3918], ["In", 0.7507, 0.0018, 0.3944], ["In", 0.503, 0.7518, 0.3937], ["In", 0.7548, 0.5057, 0.3951], ["Sb", 0.125, 0.125, 0.3442], ["Sb", 0.375, 0.375, 0.3442], ["Sb", 0.125, 0.625, 0.3442], ["Sb", 0.375, 0.875, 0.3442], ["Sb", 0.625, 0.125, 0.3442], ["Sb", 0.875, 0.375, 0.3442], ["Sb", 0.625, 0.625, 0.3442], ["Sb", 0.875, 0.875, 0.3442], ["In", 0.0, 0.0, 0.295], ["In", 0.25, 0.25, 0.295], ["In", 0.0, 0.5, 0.295], ["In", 0.25, 0.75, 0.295], ["In", 0.5, 0.0, 0.295], ["In", 0.75, 0.25, 0.295], ["In", 0.5, 0.5, 0.295], ["In", 0.75, 0.75, 0.295], ["Sb", 0.125, 0.375, 0.2458], ["Sb", 0.375, 0.125, 0.2458], ["Sb", 0.125, 0.875, 0.2458], ["Sb", 0.375, 0.625, 0.2458], ["Sb", 0.625, 0.375, 0.2458], ["Sb", 0.875, 0.125, 0.2458], ["Sb", 0.625, 0.875, 0.2458], ["Sb", 0.875, 0.625, 0.2458], ["In", 0.0, 0.25, 0.1967], ["In", 0.25, 0.0, 0.1967], ["In", 0.0, 0.75, 0.1967], ["In", 0.25, 0.5, 0.1967], ["In", 0.5, 0.25, 0.1967], ["In", 0.75, 0.0, 0.1967], ["In", 0.5, 0.75, 0.1967], ["In", 0.75, 0.5, 0.1967], ["Sb", 0.125, 0.125, 0.1475], ["Sb", 0.375, 0.375, 0.1475], ["Sb", 0.125, 0.625, 0.1475], ["Sb", 0.375, 0.875, 0.1475], ["Sb", 0.625, 0.125, 0.1475], ["Sb", 0.875, 0.375, 0.1475], ["Sb", 0.625, 0.625, 0.1475], ["Sb", 0.875, 0.875, 0.1475], ["In", 0.0041, 0.9946, 0.0991], ["In", 0.2475, 0.257, 0.0973], ["In", 0.9984, 0.5041, 0.0963], ["In", 0.2568, 0.7437, 0.0966], ["In", 0.492, 0.0037, 0.0999], ["In", 0.7588, 0.2438, 0.098], ["In", 0.5121, 0.4878, 0.0999], ["In", 0.7544, 0.7449, 0.0981], ["Sb", 0.1362, 0.3883, 0.0458], ["Sb", 0.3736, 0.1291, 0.0494], ["Sb", 0.1278, 0.8736, 0.05], ["Sb", 0.3993, 0.6177, 0.0525], ["Sb", 0.6418, 0.3723, 0.0472], ["Sb", 0.8908, 0.1252, 0.0496], ["Sb", 0.6172, 0.8726, 0.0557], ["Sb", 0.8649, 0.6157, 0.046], ["In", 0.0226, 0.2476, 0.0], ["In", 0.243, 0.011, 0.0006], ["In", 0.9874, 0.7595, 0.004], ["In", 0.2693, 0.5203, 0.9979], ["In", 0.5304, 0.2213, 0.006], ["In", 0.7381, 0.0086, 0.0125], ["In", 0.5507, 0.7176, 0.0033], ["In", 0.7862, 0.4491, 0.9897], ["Zr", 0.6348, 0.9971, 0.8785], ["Zr", 0.6966, 0.1171, 0.5737], ["Ti", 0.6894, 0.2002, 0.9366], ["Ti", 0.8421, 0.0961, 0.7991], ["O", 0.27, 0.3818, 0.6807], ["Ti", 0.4768, 0.3342, 0.5722], ["O", 0.9083, 0.8895, 0.8845], ["Zr", 0.6849, 0.9782, 0.7163], ["O", 0.6563, 0.1298, 0.9846], ["Zr", 0.1163, 0.73, 0.8301], ["O", 0.044, 0.625, 0.6815], ["O", 0.7679, 0.7561, 0.8372], ["Zr", 0.8804, 0.345, 0.589], ["O", 0.0142, 0.6466, 0.9596], ["Ti", 0.8669, 0.8886, 0.5559], ["O", 0.6214, 0.2961, 0.6861], ["Ti", 0.0542, 0.8769, 0.9118], ["O", 0.9627, 0.0347, 0.8268], ["O", 0.8804, 0.8799, 0.5004], ["Zr", 0.9875, 0.282, 0.7332], ["Ti", 0.1773, 0.3306, 0.7971], ["O", 0.7859, 0.6114, 0.7712], ["Zr", 0.3437, 0.8105, 0.8499], ["O", 0.0413, 0.0255, 0.9101], ["Zr", 0.2911, 0.0409, 0.6551], ["O", 0.826, 0.1548, 0.9323], ["O", 0.4145, 0.8767, 0.791], ["O", 0.6652, 0.6365, 0.523], ["O", 0.0819, 0.583, 0.8208], ["Ti", 0.0529, 0.4738, 0.8503], ["O", 0.422, 0.0052, 0.5307], ["O", 0.261, 0.4155, 0.7685], ["Ti", 0.6875, 0.721, 0.7557], ["O", 0.3618, 0.3766, 0.6012], ["O", 0.5454, 0.295, 0.8476], ["Ti", 0.7688, 0.4965, 0.644], ["O", 0.8939, 0.208, 0.8647], ["O", 0.0964, 0.7552, 0.5901], ["O", 0.8298, 0.6233, 0.6436], ["O", 0.1233, 0.8841, 0.8591], ["O", 0.3643, 0.8136, 0.7097], ["O", 0.8379, 0.7204, 0.9214], ["O", 0.652, 0.6197, 0.9744], ["O", 0.0165, 0.2213, 0.6787], ["O", 0.5987, 0.9061, 0.6718], ["O", 0.2493, 0.5853, 0.719], ["Ti", 0.3767, 0.1176, 0.5641], ["Ti", 0.5415, 0.5572, 0.6957], ["O", 0.4441, 0.7204, 0.9593], ["O", 0.3437, 0.9754, 0.8537], ["O", 0.1747, 0.1011, 0.8574], ["O", 0.4582, 0.7758, 0.5396], ["Ti", 0.6467, 0.5338, 0.5588], ["O", 0.0052, 0.5631, 0.5479], ["O", 0.3497, 0.3897, 0.5216], ["O", 0.6525, 0.7721, 0.9108], ["Ti", 0.1006, 0.0025, 0.8299], ["O", 0.6514, 0.0976, 0.5189], ["O", 0.5489, 0.2322, 0.7684], ["O", 0.0108, 0.9331, 0.5539], ["Ti", 0.2549, 0.3799, 0.9023], ["O", 0.5388, 0.257, 0.9445], ["O", 0.2459, 0.78, 0.8024], ["O", 0.0288, 0.7283, 0.8879], ["O", 0.1551, 0.8166, 0.939], ["Ti", 0.2438, 0.4021, 0.5664], ["O", 0.4492, 0.6268, 0.6688], ["O", 0.2051, 0.5246, 0.5797], ["O", 0.881, 0.8569, 0.613], ["O", 0.7941, 0.1297, 0.6314], ["O", 0.451, 0.0489, 0.6713], ["O", 0.2347, 0.4872, 0.9375], ["O", 0.9561, 0.8668, 0.9571], ["Ti", 0.3075, 0.4618, 0.7219], ["Ti", 0.1154, 0.1934, 0.5551], ["O", 0.7644, 0.7638, 0.7136], ["Ti", 0.5507, 0.3333, 0.73], ["Zr", 0.8772, 0.3231, 0.8209], ["O", 0.3013, 0.0171, 0.718], ["O", 0.5498, 0.4341, 0.5426], ["O", 0.7399, 0.3295, 0.9364], ["Zr", 0.5278, 0.1878, 0.6543], ["O", 0.7585, 0.4787, 0.586], ["O", 0.2629, 0.8675, 0.5523], ["O", 0.6286, 0.6637, 0.8083], ["Ti", 0.3065, 0.1307, 0.8382], ["O", 0.81, 0.0086, 0.5733], ["O", 0.7738, 0.0374, 0.8446], ["O", 0.2405, 0.6684, 0.9735], ["O", 0.266, 0.1728, 0.5397], ["O", 0.9305, 0.2009, 0.7835], ["O", 0.215, 0.257, 0.9194], ["O", 0.0248, 0.2269, 0.9346], ["O", 0.8979, 0.3687, 0.5266], ["Zr", 0.8858, 0.0563, 0.8866], ["O", 0.1291, 0.253, 0.7583], ["O", 0.465, 0.724, 0.8564], ["Zr", 0.7922, 0.7695, 0.6538], ["Ti", 0.4093, 0.8854, 0.5648], ["Zr", 0.2679, 0.8796, 0.7526], ["O", 0.5924, 0.6516, 0.7285], ["O", 0.9784, 0.7804, 0.8121], ["Ti", 0.9301, 0.6018, 0.9167], ["Ti", 0.3756, 0.9974, 0.9061], ["O", 0.437, 0.2372, 0.703], ["O", 0.8015, 0.9424, 0.675], ["Ti", 0.4804, 0.2603, 0.8942], ["O", 0.148, 0.336, 0.5326], ["Ti", 0.2793, 0.2861, 0.6415], ["O", 0.271, 0.2596, 0.8266], ["O", 0.8785, 0.3812, 0.7618], ["Ti", 0.5204, 0.9521, 0.6343], ["Ti", 0.3277, 0.7861, 0.9593], ["O", 0.9916, 0.0362, 0.6417], ["Ti", 0.8959, 0.7655, 0.854], ["O", 0.6362, 0.1564, 0.8881], ["Zr", 0.1516, 0.6503, 0.924], ["O", 0.9975, 0.2329, 0.5926], ["Ti", 0.1408, 0.136, 0.9279], ["O", 0.745, 0.2204, 0.8089], ["Ti", 0.6023, 0.7328, 0.8563], ["O", 0.1821, 0.4202, 0.857], ["Zr", 0.8952, 0.3003, 0.9189], ["O", 0.5792, 0.0823, 0.612], ["O", 0.0616, 0.1359, 0.5136], ["O", 0.6705, 0.7631, 0.6234], ["O", 0.3692, 0.0052, 0.6013], ["Zr", 0.4227, 0.106, 0.7366], ["Ti", 0.3746, 0.747, 0.6642], ["O", 0.0349, 0.37, 0.8106], ["O", 0.8211, 0.5344, 0.9371], ["O", 0.5739, 0.6111, 0.5894], ["Ti", 0.9674, 0.5079, 0.6779], ["Zr", 0.6084, 0.7563, 0.5691], ["O", 0.8833, 0.6103, 0.8589], ["O", 0.5119, 0.9928, 0.9146], ["Ti", 0.862, 0.0017, 0.6323], ["Ti", 0.1155, 0.6317, 0.5635], ["Ti", 0.7554, 0.2244, 0.6733], ["O", 0.5932, 0.8758, 0.8422], ["O", 0.7716, 0.4564, 0.8162], ["O", 0.9245, 0.4019, 0.8728], ["Zr", 0.1376, 0.8994, 0.5884], ["Ti", 0.062, 0.1575, 0.6367], ["O", 0.5429, 0.0172, 0.7466], ["O", 0.6485, 0.428, 0.745], ["O", 0.0524, 0.5321, 0.9028], ["O", 0.1672, 0.9747, 0.7853], ["Ti", 0.61, 0.1988, 0.8182], ["O", 0.1315, 0.124, 0.9832], ["O", 0.5716, 0.0607, 0.8232], ["O", 0.3639, 0.1071, 0.7898], ["O", 0.1424, 0.0879, 0.5909], ["O", 0.3958, 0.1497, 0.8825], ["O", 0.7661, 0.2489, 0.5602], ["O", 0.787, 0.0319, 0.7581], ["O", 0.2048, 0.168, 0.6612], ["O", 0.7851, 0.3378, 0.6393], ["O", 0.4236, 0.8352, 0.625], ["O", 0.6677, 0.5974, 0.8769], ["O", 0.7495, 0.8043, 0.5481], ["Ti", 0.7069, 0.6496, 0.9265], ["O", 0.1714, 0.6622, 0.517], ["O", 0.5623, 0.2926, 0.6095], ["O", 0.2324, 0.6993, 0.8748], ["Ti", 0.7788, 0.474, 0.7536], ["O", 0.3475, 0.8556, 0.9101], ["O", 0.0301, 0.4188, 0.7081], ["O", 0.915, 0.359, 0.977], ["Ti", 0.8203, 0.858, 0.9376], ["O", 0.16, 0.7931, 0.7273], ["O", 0.9407, 0.4509, 0.6283], ["O", 0.1823, 0.3081, 0.6055], ["O", 0.5568, 0.906, 0.5808], ["O", 0.3772, 0.187, 0.6214], ["Ti", 0.7575, 0.5932, 0.8295], ["O", 0.2454, 0.7094, 0.6524], ["O", 0.6536, 0.1132, 0.6879], ["O", 0.6401, 0.5141, 0.6612], ["O", 0.6385, 0.8586, 0.7631], ["O", 0.3922, 0.3654, 0.8983], ["Ti", 0.5404, 0.9309, 0.7929], ["O", 0.3401, 0.883, 0.995], ["O", 0.7712, 0.8637, 0.9865], ["O", 0.7562, 0.9767, 0.9177], ["O", 0.4567, 0.4505, 0.7198], ["O", 0.4686, 0.2115, 0.5458], ["O", 0.265, 0.0463, 0.937], ["O", 0.1971, 0.9305, 0.6421], ["Ti", 0.1657, 0.6809, 0.6958], ["O", 0.84, 0.2282, 0.7113], ["O", 0.8312, 0.4917, 0.6997]]}, "structure_after_r2scan": {"lattice_angstrom": [[13.113, 0.0, 0.0], [0.0, 13.113, 0.0], [0.0, 0.0, 33.338]], "sites_fractional": [["In", 0.0053, 0.9854, 0.4932], ["In", 0.2691, 0.2627, 0.4865], ["In", 0.9874, 0.4632, 0.4926], ["In", 0.2337, 0.7376, 0.4956], ["In", 0.5372, 0.0357, 0.4883], ["In", 0.7754, 0.2525, 0.4962], ["In", 0.4685, 0.4595, 0.4875], ["In", 0.7699, 0.7556, 0.4874], ["Sb", 0.1257, 0.3707, 0.439], ["Sb", 0.3898, 0.132, 0.439], ["Sb", 0.1355, 0.8752, 0.4428], ["Sb", 0.3736, 0.6245, 0.4478], ["Sb", 0.6328, 0.3679, 0.445], ["Sb", 0.8794, 0.1185, 0.4441], ["Sb", 0.6271, 0.8738, 0.444], ["Sb", 0.8872, 0.6168, 0.4445], ["In", 0.9952, 0.2447, 0.3931], ["In", 0.2562, 0.0046, 0.3935], ["In", 0.0032, 0.7513, 0.3945], ["In", 0.2507, 0.5039, 0.3939], ["In", 0.5091, 0.2572, 0.3908], ["In", 0.7504, 0.0011, 0.3943], ["In", 0.4998, 0.7502, 0.3951], ["In", 0.7509, 0.5027, 0.3948], ["Sb", 0.125, 0.125, 0.3442], ["Sb", 0.375, 0.375, 0.3442], ["Sb", 0.125, 0.625, 0.3442], ["Sb", 0.375, 0.875, 0.3442], ["Sb", 0.625, 0.125, 0.3442], ["Sb", 0.875, 0.375, 0.3442], ["Sb", 0.625, 0.625, 0.3442], ["Sb", 0.875, 0.875, 0.3442], ["In", 0.0, 0.0, 0.295], ["In", 0.25, 0.25, 0.295], ["In", 0.0, 0.5, 0.295], ["In", 0.25, 0.75, 0.295], ["In", 0.5, 0.0, 0.295], ["In", 0.75, 0.25, 0.295], ["In", 0.5, 0.5, 0.295], ["In", 0.75, 0.75, 0.295], ["Sb", 0.125, 0.375, 0.2458], ["Sb", 0.375, 0.125, 0.2458], ["Sb", 0.125, 0.875, 0.2458], ["Sb", 0.375, 0.625, 0.2458], ["Sb", 0.625, 0.375, 0.2458], ["Sb", 0.875, 0.125, 0.2458], ["Sb", 0.625, 0.875, 0.2458], ["Sb", 0.875, 0.625, 0.2458], ["In", 0.0, 0.25, 0.1967], ["In", 0.25, 0.0, 0.1967], ["In", 0.0, 0.75, 0.1967], ["In", 0.25, 0.5, 0.1967], ["In", 0.5, 0.25, 0.1967], ["In", 0.75, 0.0, 0.1967], ["In", 0.5, 0.75, 0.1967], ["In", 0.75, 0.5, 0.1967], ["Sb", 0.125, 0.125, 0.1475], ["Sb", 0.375, 0.375, 0.1475], ["Sb", 0.125, 0.625, 0.1475], ["Sb", 0.375, 0.875, 0.1475], ["Sb", 0.625, 0.125, 0.1475], ["Sb", 0.875, 0.375, 0.1475], ["Sb", 0.625, 0.625, 0.1475], ["Sb", 0.875, 0.875, 0.1475], ["In", 0.998, 0.0005, 0.099], ["In", 0.243, 0.2612, 0.0969], ["In", 0.9954, 0.507, 0.0966], ["In", 0.2509, 0.7496, 0.0967], ["In", 0.4871, 0.0079, 0.0996], ["In", 0.7503, 0.2518, 0.0972], ["In", 0.5072, 0.4926, 0.0989], ["In", 0.743, 0.7549, 0.0973], ["Sb", 0.1263, 0.3899, 0.0445], ["Sb", 0.3681, 0.1334, 0.048], ["Sb", 0.1232, 0.8805, 0.0496], ["Sb", 0.3863, 0.619, 0.0513], ["Sb", 0.6346, 0.3798, 0.0445], ["Sb", 0.8781, 0.1275, 0.0493], ["Sb", 0.6017, 0.8742, 0.0521], ["Sb", 0.8665, 0.6294, 0.0469], ["In", 0.9999, 0.2565, 0.0002], ["In", 0.2362, 0.0164, 0.9995], ["In", 0.989, 0.7679, 0.0013], ["In", 0.2509, 0.5276, 0.9963], ["In", 0.5227, 0.2279, 0.0034], ["In", 0.723, 0.0152, 0.0116], ["In", 0.5241, 0.7228, 0.9993], ["In", 0.785, 0.4757, 0.9933], ["Zr", 0.6199, 0.9946, 0.8755], ["Zr", 0.6886, 0.1289, 0.5752], ["Ti", 0.6726, 0.1996, 0.9317], ["Ti", 0.8244, 0.0968, 0.7964], ["O", 0.2667, 0.3816, 0.6795], ["Ti", 0.4834, 0.3173, 0.5699], ["O", 0.8986, 0.8958, 0.883], ["Zr", 0.6686, 0.9719, 0.7142], ["O", 0.644, 0.134, 0.9824], ["Zr", 0.0972, 0.7304, 0.8274], ["O", 0.0302, 0.6315, 0.6792], ["O", 0.7494, 0.7646, 0.8351], ["Zr", 0.8841, 0.3651, 0.5821], ["O", 0.9965, 0.653, 0.9569], ["Ti", 0.8634, 0.8905, 0.5574], ["O", 0.6089, 0.2935, 0.6823], ["Ti", 0.0441, 0.8837, 0.9077], ["O", 0.9448, 0.0347, 0.8229], ["O", 0.8756, 0.8872, 0.5016], ["Zr", 0.9743, 0.2897, 0.7341], ["Ti", 0.1628, 0.3346, 0.7967], ["O", 0.7682, 0.6196, 0.7688], ["Zr", 0.3218, 0.8172, 0.8463], ["O", 0.0308, 0.0328, 0.908], ["Zr", 0.2638, 0.0333, 0.6456], ["O", 0.8112, 0.1554, 0.9301], ["O", 0.3908, 0.8803, 0.7871], ["O", 0.6669, 0.6334, 0.5212], ["O", 0.0611, 0.5845, 0.8185], ["Ti", 0.0298, 0.4742, 0.8474], ["O", 0.4171, 0.9888, 0.5274], ["O", 0.2442, 0.4188, 0.7667], ["Ti", 0.6694, 0.726, 0.7529], ["O", 0.3755, 0.3663, 0.5999], ["O", 0.5242, 0.2953, 0.8466], ["Ti", 0.7638, 0.4981, 0.6426], ["O", 0.8802, 0.2107, 0.8627], ["O", 0.069, 0.706, 0.5907], ["O", 0.8176, 0.6286, 0.6441], ["O", 0.1118, 0.8886, 0.8552], ["O", 0.3484, 0.796, 0.7066], ["O", 0.8164, 0.7307, 0.9197], ["O", 0.6344, 0.6314, 0.9721], ["O", 0.0221, 0.2475, 0.6792], ["O", 0.5777, 0.9004, 0.6716], ["O", 0.24, 0.5861, 0.7142], ["Ti", 0.3701, 0.103, 0.5615], ["Ti", 0.5345, 0.5491, 0.6934], ["O", 0.4189, 0.718, 0.9546], ["O", 0.328, 0.9817, 0.85], ["O", 0.1568, 0.1027, 0.844], ["O", 0.4611, 0.759, 0.5374], ["Ti", 0.6481, 0.5299, 0.5561], ["O", 0.9914, 0.4978, 0.5547], ["O", 0.3547, 0.3768, 0.5205], ["O", 0.6225, 0.7759, 0.9072], ["Ti", 0.0825, 0.0002, 0.8216], ["O", 0.6548, 0.1114, 0.5174], ["O", 0.5414, 0.2406, 0.7672], ["O", 0.0164, 0.9093, 0.5549], ["Ti", 0.2323, 0.3827, 0.9012], ["O", 0.5208, 0.2544, 0.941], ["O", 0.2261, 0.7775, 0.7991], ["O", 0.0119, 0.7335, 0.8853], ["O", 0.1423, 0.8192, 0.9355], ["Ti", 0.2546, 0.3911, 0.566], ["O", 0.4378, 0.6125, 0.6657], ["O", 0.2125, 0.5172, 0.5742], ["O", 0.8811, 0.8633, 0.6143], ["O", 0.7773, 0.1336, 0.6297], ["O", 0.4292, 0.0393, 0.6662], ["O", 0.2108, 0.492, 0.9358], ["O", 0.9513, 0.8739, 0.9552], ["Ti", 0.2969, 0.4626, 0.7206], ["Ti", 0.1161, 0.1904, 0.5568], ["O", 0.7463, 0.7838, 0.7129], ["Ti", 0.5366, 0.3294, 0.7266], ["Zr", 0.8551, 0.325, 0.8187], ["O", 0.2769, 0.0011, 0.7101], ["O", 0.5532, 0.424, 0.5422], ["O", 0.7206, 0.3264, 0.927], ["Zr", 0.5226, 0.172, 0.6522], ["O", 0.7635, 0.4842, 0.5829], ["O", 0.254, 0.8229, 0.5506], ["O", 0.61, 0.6703, 0.8051], ["Ti", 0.2898, 0.1333, 0.8324], ["O", 0.8053, 0.0122, 0.5733], ["O", 0.7587, 0.0378, 0.8423], ["O", 0.2174, 0.6723, 0.972], ["O", 0.2603, 0.1517, 0.5361], ["O", 0.9105, 0.2035, 0.7815], ["O", 0.1945, 0.261, 0.9194], ["O", 0.0046, 0.2301, 0.9363], ["O", 0.8831, 0.3625, 0.5182], ["Zr", 0.8714, 0.0611, 0.8836], ["O", 0.1136, 0.2523, 0.7599], ["O", 0.4401, 0.7259, 0.8526], ["Zr", 0.7867, 0.7768, 0.6535], ["Ti", 0.4041, 0.8664, 0.5603], ["Zr", 0.2498, 0.8716, 0.7472], ["O", 0.5836, 0.6521, 0.7231], ["O", 0.9605, 0.7854, 0.81], ["Ti", 0.9107, 0.6095, 0.9142], ["Ti", 0.3593, 0.0052, 0.9029], ["O", 0.4253, 0.2304, 0.6981], ["O", 0.7864, 0.949, 0.6723], ["Ti", 0.4552, 0.2657, 0.8922], ["O", 0.1601, 0.3214, 0.5332], ["Ti", 0.2846, 0.278, 0.6434], ["O", 0.2614, 0.2671, 0.825], ["O", 0.8514, 0.3793, 0.7596], ["Ti", 0.5041, 0.9413, 0.632], ["Ti", 0.3055, 0.7908, 0.9549], ["O", 0.9759, 0.0618, 0.6446], ["Ti", 0.8773, 0.7723, 0.8518], ["O", 0.6241, 0.1531, 0.8834], ["Zr", 0.1335, 0.6502, 0.921], ["O", 0.9996, 0.2466, 0.5915], ["Ti", 0.1201, 0.1406, 0.9315], ["O", 0.7278, 0.2219, 0.8086], ["Ti", 0.5764, 0.7366, 0.8535], ["O", 0.1576, 0.4175, 0.8554], ["Zr", 0.8738, 0.304, 0.9173], ["O", 0.5694, 0.0649, 0.6096], ["O", 0.0533, 0.123, 0.5196], ["O", 0.6671, 0.7716, 0.6222], ["O", 0.3499, 0.9885, 0.5958], ["Zr", 0.3917, 0.0956, 0.7283], ["Ti", 0.3634, 0.7333, 0.6606], ["O", 0.0129, 0.3746, 0.8064], ["O", 0.8025, 0.5437, 0.9358], ["O", 0.5797, 0.6075, 0.5884], ["Ti", 0.9551, 0.5134, 0.6803], ["Zr", 0.6085, 0.7513, 0.5674], ["O", 0.8619, 0.6184, 0.8571], ["O", 0.4954, 0.9983, 0.9113], ["Ti", 0.854, 0.0104, 0.632], ["Ti", 0.0937, 0.5901, 0.5622], ["Ti", 0.7461, 0.2338, 0.6694], ["O", 0.5681, 0.8783, 0.8389], ["O", 0.751, 0.4642, 0.8135], ["O", 0.9046, 0.4045, 0.87], ["Zr", 0.1286, 0.8433, 0.5873], ["Ti", 0.0559, 0.1761, 0.6377], ["O", 0.5191, 0.0204, 0.7425], ["O", 0.6311, 0.4351, 0.7389], ["O", 0.0299, 0.5365, 0.9], ["O", 0.1434, 0.9643, 0.7769], ["Ti", 0.5927, 0.1997, 0.8178], ["O", 0.116, 0.1278, 0.9853], ["O", 0.5532, 0.0621, 0.8202], ["O", 0.3422, 0.1092, 0.783], ["O", 0.1489, 0.1031, 0.599], ["O", 0.3742, 0.1537, 0.8798], ["O", 0.7705, 0.2529, 0.5604], ["O", 0.7671, 0.0323, 0.756], ["O", 0.2079, 0.1713, 0.6654], ["O", 0.7828, 0.343, 0.6358], ["O", 0.4128, 0.8215, 0.6218], ["O", 0.6475, 0.603, 0.874], ["O", 0.7532, 0.8001, 0.5488], ["Ti", 0.6853, 0.6589, 0.9235], ["O", 0.1204, 0.6346, 0.5128], ["O", 0.5767, 0.261, 0.6032], ["O", 0.2129, 0.7019, 0.8724], ["Ti", 0.7587, 0.4791, 0.752], ["O", 0.3297, 0.8628, 0.9064], ["O", 0.0157, 0.4326, 0.7145], ["O", 0.892, 0.3661, 0.9751], ["Ti", 0.8153, 0.8665, 0.9373], ["O", 0.1403, 0.7877, 0.7226], ["O", 0.9328, 0.4571, 0.6314], ["O", 0.1907, 0.3091, 0.607], ["O", 0.5441, 0.8943, 0.578], ["O", 0.3706, 0.1748, 0.6159], ["Ti", 0.7367, 0.6011, 0.8271], ["O", 0.2324, 0.7075, 0.6454], ["O", 0.6392, 0.1086, 0.6854], ["O", 0.6318, 0.5071, 0.6582], ["O", 0.614, 0.8615, 0.7609], ["O", 0.3693, 0.3721, 0.8977], ["Ti", 0.5164, 0.9372, 0.7892], ["O", 0.3269, 0.8839, 0.9912], ["O", 0.7682, 0.8745, 0.9863], ["O", 0.7415, 0.9764, 0.915], ["O", 0.4441, 0.4473, 0.7185], ["O", 0.4634, 0.1988, 0.5419], ["O", 0.2496, 0.052, 0.9358], ["O", 0.173, 0.9159, 0.6356], ["Ti", 0.1552, 0.6796, 0.6906], ["O", 0.8349, 0.2299, 0.7061], ["O", 0.817, 0.4962, 0.6991]]}, "definitions": "The barrier for holes is the channel's valence edge less the insulator's, and that for electrons is the insulator's conduction edge less the channel's. By our own rule, the glass's valence edge passes over one filled level for every 20 anions, which in oxides usually puts it 0.2 to 0.7 eV under the highest, and with nitrogen can put it further. Its conduction edge passes over up to as many empty levels that are spread over fewer than ten atoms.", "notes_on_the_results": {"caveats": ["The channel has next to no gap in this calculation, and any that the real one has would lower the barrier for electrons."]}, "run_times": ["r²SCAN and HSE06 on the channel's crystal in our DFT code (8 atoms): 59 s on 16 vCPUs (AMD EPYC).", "melt, quench and vibrations of the glass with PET-MAD, 6 runs (102 atoms): 931 to 2,815 s each on 4 vCPUs (AMD EPYC, Intel Xeon).", "r²SCAN relaxation of the glass in our DFT code, 6 runs (102 atoms): 165 to 732 s each on 16 vCPUs (AMD EPYC, Intel Xeon).", "levels of the glass in our DFT code, once with HSE06 and twice with dielectric-dependent PBE0, 6 runs (102 atoms): 257 to 531 s each on 16 vCPUs (AMD EPYC, Intel Xeon).", "melt and quench of the insulator on the channel with PET-MAD, 10 runs (280 atoms): 704 to 1,795 s each on 16 vCPUs (AMD EPYC, Intel Xeon).", "r²SCAN relaxation of the stack in our DFT code, 10 runs (280 atoms): 520 to 1,138 s each on 16 vCPUs (AMD EPYC, Intel Xeon)."]}